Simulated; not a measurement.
{"formula": "BaSrAg2Se2F2", "space_group": "P4mm", "property": "surface energy and band edges", "of": {"face": "(1 0 2)", "terminations": ["Ag, with F at 0.12 Å and Se at 0.39 Å beneath it as cut", "F, with Ag at 0.12 Å and Se at 0.49 Å beneath it as cut"]}, "method": {"name": "r²SCAN on a slab", "program": "dft"}, "notes": ["The cut breaks 3.7 Ag–Se (2.77 to 2.78 Å), 3.7 Ba–Se (3.37 Å), 3.7 Sr–Se (3.34 Å), 1.9 Ba–F (2.65 Å) and 1.9 Sr–F (2.50 Å) bonds per nm², besides 3.7 Ag–Ag (3.01 Å) contacts, for the two new faces together.", "The slab's two sides differ, so its energy and stress are their means, and any pair of numbers is in the order of the terminations.", "The slab is bare and stoichiometric. A learned potential (PET-OMat) chose its cut.", "The remaining notes are on the crystal's structure and ground state.", "r²SCAN puts Cu's and Ag's filled d levels too high, so such a compound's gap is typically 0.6 to 1.1 eV too narrow, and can close."], "caution": "Some of these results are doubtful; see the notes after them.", "structure": {"cell": {"a": 4.256, "c": 9.424}, "sites": [["Ag", "2c", 0.5, 0, 0], ["Ba", "1a", 0, 0, 0.3513], ["Sr", "1b", 0.5, 0.5, 0.6582], ["Se", "1a", 0, 0, 0.8124], ["Se", "1b", 0.5, 0.5, 0.1905], ["F", "2c", 0.5, 0, 0.5182]], "relaxed_in": "r²SCAN", "starting_structure": "a calculated one from the Open Quantum Materials Database", "slab": {"atoms": 48, "thickness_A": 18.9, "surface_cell": {"a": 4.26, "b": 12.7, "gamma": 90.0}}}, "values": {"mean_surface_energy_J_per_m2": null, "ionisation_energy_eV": null, "electron_affinity_eV": null}, "ground_state": {"method": "r²SCAN", "program": "dft", "energy_above_hull_meV_per_atom": 7, "magnetic_order": "none"}, "notes_on_the_results": {"notes": ["Those differ slightly, which adds to the error of any difference between the runs, and can by itself fail a check.", "As cut, the slab has an electric field inside, from a polar cut or from charge that passes between its sides, and it wasn't relaxed. Another termination of this face needn't have one. Such a field tilts a slab's levels, and makes its energy depend on its thickness. So its figures are unreliable, and none is given as a value."], "on_the_method": {"known_error": "None applies, since it gives no value."}}, "run_times": {"this_property": ["The learned potential PET-OMat, first guess at the structure, which DFT may not use (8 atoms): 10 s on 4 vCPUs (AMD EPYC).", "The learned potential PET-OMat, screening and relaxations of candidate slabs, 5 runs (at most 128 atoms): from 26 s (1 face) to 5.6 min (12 faces) on 16 vCPUs (AMD EPYC), summing to 9.8 min.", "r²SCAN single point, 9 runs: from 21 s (16 atoms, 567 k-points) to 2.2 min (48 atoms, 81 k-points, cell with vacuum) on 16 vCPUs (AMD EPYC), summing to 7.0 min.", "r²SCAN single point, 7 runs: from 12 s (8 atoms, 70 k-points) to 50 s (24 atoms, 15 k-points, cell with vacuum) on 4 vCPUs (AMD EPYC), summing to 2.6 min.", "r²SCAN relaxation in a fixed cell, 2 runs (8 k-points, cell with vacuum): 22 s (24 atoms, 6 steps) and 42 s (40 atoms, 7 steps) on 16 vCPUs (AMD EPYC).", "r²SCAN single point with band energies (40 atoms, 15 k-points, bands at 21 k-points, cell with vacuum): 58 s on 16 vCPUs (AMD EPYC).", "r²SCAN single point with band energies, 2 runs (8 atoms, bands at 1 k-point): 10 s (64 k-points) and 10 s (75 k-points) on 4 vCPUs (AMD EPYC).", "HSE06 single point (8 atoms, 64 k-points): 14 s on 16 vCPUs (AMD EPYC).", "HSE06 single point (24 atoms, 6 k-points, cell with vacuum): 59 s on 16 vCPUs (AMD EPYC).", "r²SCAN single point, 4 runs (cell with vacuum): from 79 s (32 atoms, 81 k-points) to 3.9 min (48 atoms, 81 k-points) on 16 vCPUs (AMD EPYC), summing to 10 min.", "r²SCAN relaxation in a fixed cell, 3 runs (cell with vacuum): from 1.7 min (32 atoms, 9 k-points, 4 steps) to 12 min (48 atoms, 36 k-points, 4 steps) on 16 vCPUs (AMD EPYC), summing to 16 min.", "r²SCAN single point with band energies (48 atoms, 81 k-points, bands at 10 k-points, cell with vacuum): 5.1 min on 16 vCPUs (AMD EPYC).", "Together these used 14 vCPU-hours.", "These runs were for 7 cuts of its faces together."]}}